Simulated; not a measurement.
{"formula": "CsCu2Br2Cl", "space_group": "Cmcm", "property": "electric field gradients and quadrupole couplings", "method": {"name": "r²SCAN+rVV10", "program": "dft", "known_error": "In our tests on 74 crystals, 83 quadrupole couplings of various elements lay typically 10% from the measured ones, and within 25% four times in five, though small ones can be far off."}, "notes": ["The gradients are for atoms at rest. Vzz is the tensor's principal value of largest size. A coupling is the size of eQVzz/h, for the isotope's tabulated quadrupole moment Q (Stone, IAEA, INDC(NDS)-0833, 2021).", "The remaining notes are on the crystal's structure and ground state.", "r²SCAN binds monovalent Cu in halides too weakly against divalent Cu and the metal, by 0.3 to 0.5 eV for each Cu atom in our tests against measurement. So it makes the real CuCl, CuBr and CuI unstable, and halides with less Cu too stable.", "r²SCAN+rVV10 puts Cu's and Ag's filled d levels too high, so such a compound's gap is typically 1 to 2 eV too narrow, and can close."], "caution": "Some of these results are doubtful; see the notes after them.", "structure": {"cell": {"a": 9.703, "b": 11.875, "c": 5.582}, "sites": [["Cs", "4c", 0, 0.1705, 0.25], ["Cu", "8e", 0.3648, 0, 0], ["Br", "8g", 0.2232, 0.8782, 0.25], ["Cl", "4c", 0, 0.6224, 0.25]], "relaxed_in": "r²SCAN+rVV10", "starting_structure": "a calculated one from the Open Quantum Materials Database"}, "values": {"sites": {"Cs": {"Vzz_1e21_V_per_m2": 4.34, "asymmetry": 0.01, "isotope": "133Cs", "quadrupole_coupling_size_MHz": 0.36, "highest_NQR_line_MHz": 0.077}, "Cu": {"Vzz_1e21_V_per_m2": -2.0, "asymmetry": 0.47, "Vzz_axis": "at 85° to its shortest bond (to Cl)", "isotope": "63Cu", "quadrupole_coupling_size_MHz": 10.7, "highest_NQR_line_MHz": 5.53}, "Br": {"Vzz_1e21_V_per_m2": 15.8, "asymmetry": 0.82, "isotope": "79Br", "quadrupole_coupling_size_MHz": 118, "highest_NQR_line_MHz": 65.1}, "Cl": {"Vzz_1e21_V_per_m2": -3.64, "asymmetry": 0.4, "isotope": "35Cl", "quadrupole_coupling_size_MHz": 7.19, "highest_NQR_line_MHz": 3.69}}}, "ground_state": {"method": "r²SCAN+rVV10", "program": "dft", "energy_above_hull_meV_per_atom": 21, "magnetic_order": "none"}, "notes_on_the_results": {"notes": ["By Löwdin's projections, Cu's d orbitals hold 9.90 electrons, and dxy + dx²−y² − (dxz + dyz)/2 − dz² is −0.01, with z along the axis of Vzz. These counts move charge from anions to cations, so they compare only between sites with like neighbours, and to about 0.03 electron. A positive imbalance makes Vzz more positive, but uneven p orbitals, which aren't counted, often outweigh it.", "Where the asymmetry is near 1, Vzz's sign and axis say little."]}, "run_times": {"this_property": ["r²SCAN+rVV10 single point with electric field gradients (12 atoms, 120 k-points): 36 s on 4 vCPUs (Intel Xeon).", "r²SCAN+rVV10 single point (12 atoms, 120 k-points): 37 s on 4 vCPUs (Intel Xeon).", "Together these used 4.9 vCPU-minutes."]}}